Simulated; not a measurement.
{"formula": "BaOsF6", "space_group": "R-3", "property": "magnetic ground state among collinear orders", "method": {"name": "r²SCAN", "program": "dft", "known_error": "On insulators without a U in our tests, it told rightly whether a magnet has a net moment or is an antiferromagnet in 124 of 135, missed measured ordered moments by 0.4 μB on average, and gave an order to 9 of 22 that really have none. Its competing phases and elements may have used one too. Put on one zero, their energies agreed within 0.13 meV per atom in nine of ten, but about one magnetic run in fifty ended in another state."}, "notes": ["The moments are spins alone, and a site's is that within a sphere whose radius is about 0.4 of its atom's shortest bond. That holds only a third to three quarters of a 4d or 5d ion's spin.", "The values with spin–orbit coupling rest on a further run, with no atom moved and the spins started along c. All the others leave it out.", "With spin–orbit coupling a gap in r²SCAN is usually too narrow, so it needn't be nearer the real one than the gap without.", "The magnetic orders were compared without spin–orbit coupling, which is strong on Os, and can change which is lowest."], "caution": "Some of these results are doubtful; see the notes after them.", "structure": {"cell": {"a": 7.445, "c": 7.173}, "sites": [["Ba", "3a", 0, 0, 0], ["Os", "3b", 0, 0, 0.5], ["F", "18f", 0.0706, 0.2363, 0.6621]], "relaxed_in": "r²SCAN", "starting_structure": "a calculated one from the Open Quantum Materials Database"}, "values": {"magnetic_order": "ferromagnetic", "kind_of_order_is_decided_in_this_method": false, "net_moment_μB_per_formula_unit": 2.0, "magnetisation_T": 0.2, "site_moments_μB": {"Os": 1.03, "F": 0.06}, "with_spin_orbit": {"sizes_of_spin_moments_μB": {"Os": 0.94}, "net_spin_moment_μB_per_formula_unit": 1.87}, "without_it_on_the_same_k_points": {"sizes_of_spin_moments_μB": {"Os": 1.03}, "net_spin_moment_μB_per_formula_unit": 2.0}, "list_of_orders": [{"order": "parallel spins", "energy_meV_per_magnetic_atom": 0}, {"order": "spins opposed in 1/3 of the Os–Os pairs at 4.92 Å", "energy_meV_per_magnetic_atom": 0.7}, {"order": "spins opposed in half of the Os–Os pairs at 4.92 Å", "energy_meV_per_magnetic_atom": 1.0}, {"order": "spins opposed in 2/3 of the Os–Os pairs at 4.92 Å", "energy_meV_per_magnetic_atom": 1.3}, {"order": "spins opposed in all of the Os–Os pairs at 4.92 Å", "energy_meV_per_magnetic_atom": 1.7}]}, "ground_state": {"method": "r²SCAN", "program": "dft", "energy_above_hull_meV_per_atom": 0}, "notes_on_the_results": {"notes": ["By their coarse meshes of k-points, the list's energies can be several meV off.", "The magnetic order is undecided, since the lowest states are too close to rank with confidence. One of them has opposed spins and no net moment, and the values are for another.", "This is the lowest state found from six collinear starts. The list's distances and energies, per Os, are from rougher runs with fewer k-points, on the structure relaxed from parallel spins. With the full k-points, and relaxed only where that promised a gain, the best other state lies 0.7 meV per Os higher. In the rougher runs, an opposed order at +1.7 meV per Os has a gap in r²SCAN that is 0.08 eV wider than parallel spins'. The list leaves out the state without moments, which lies at +1027.", "Without a U, the gap in r²SCAN of a compound with moments on an open d shell can be several times too narrow.", "By the formula's charges, its Os has four 5d electrons, and in an octahedron spin–orbit coupling usually leaves such an ion with no moment (J = 0). So the real crystal may well have no moments on Os, and no order of them. In our tests K₂OsBr₆ and Ba₂YIrO₆ kept their moments even with the coupling, though both are really non-magnetic (Warzanowski et al., doi:10.1103/PhysRevB.108.125120, 2023; and Hammerath et al., arXiv:1707.06027, 2017)."]}}